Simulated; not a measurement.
{"formula": "Mg3HgSe4", "space_group": "Pmn2_1", "property": "point defect", "of": {"defect": "interstitial H"}, "method": {"name": "r²SCAN+rVV10 supercell at one k-point, searched from several starting structures in PBEsol, corrected for its size, and set against HSE06's band edges", "program": "VASP 6.6.1, with our DFT code for the band edges and the permittivity, and pydefect 0.10.1 for the correction", "known_error": "Hydrogen's levels were 0.07 eV from measured ones on average in eight semiconductors; formation energies were 0.5 eV off for Schottky and Frenkel pairs, nearly all in halides, and a like calculation of neutral oxygen vacancies was 0.8 eV off."}, "notes": ["Charges from +1 to −1 were calculated, in a supercell of 48 atoms whose images lie 10.1 Å apart. There, at one mean-value k-point, away from Γ, VASP relaxed eleven defect structures with PBEsol, and then, with r²SCAN+rVV10, the best at each charge that the defect held. A relaxation stops, often at its first step in the second functional, once it is predicted to gain under 4 meV more in the first or 8 meV in the second, and that gain is counted. One that runs out of steps may have up to 50 meV left. The size correction (after Kumagai and Oba) uses a static permittivity of 8.5 to 9.2 by axis.", "H₂ is taken as no richer than at 1000 K and 1 bar, and all else is at 0 K.", "Only its likeliest places were calculated, so a lower one may have been missed. Only the nearest neighbours are listed, so longer bonds may be left out. HSE06 often makes so wide a gap too narrow, by a few tenths of an eV or, in the widest, by over 2 eV, so levels may lie further from one edge or both than is given, and one just inside the true gap may be missed. The edges' error also passes into the formation energies of charged states, and of those with a shallow or localised carrier.", "The remaining notes are on the crystal's structure and ground state.", "The gap in r²SCAN+rVV10 is typically 20 to 30% too narrow, by our tests."], "caution": "Some of these results are doubtful; see the notes after them.", "values": {"host_band_gap_eV": 2.57, "stable_charges": [1, -1], "further_charges_may_be_stable": true, "transition_levels": [{"charges": "+1/-1", "above_valence_band_eV": 2.02, "below_conduction_band_eV": 0.55}], "formation_energy_with_fermi_level_at_valence_band_top_eV": {"+1": 0.02, "-1": 4.05}, "formation_energy_with_fermi_level_in_mid_gap_eV": 1.3, "growth_for_these_energies": {"favours_the_defect": "most", "chemical_potentials_from_elements_at_0_K_eV": {"H": -0.71}, "in_equilibrium_with": ["H₂ gas at 1000 K and 1 bar"]}}, "structure": {"cell": {"a": 8.466, "b": 7.33, "c": 6.896}, "sites": [["Mg", "2a", 0, 0.1674, 0], ["Mg", "4b", 0.2496, 0.3337, 0.4996], ["Hg", "2a", 0, 0.833, 0.5028], ["Se", "2a", 0, 0.1767, 0.372], ["Se", "2a", 0, 0.8342, 0.8905], ["Se", "4b", 0.2425, 0.3378, 0.8718]], "relaxed_in": "r²SCAN+rVV10", "starting_structure": "a calculated one from the Alexandria database"}, "ground_state": {"method": "r²SCAN+rVV10", "program": "our DFT code", "energy_above_hull_meV_per_atom": 30, "magnetic_order": "none"}, "notes_on_the_results": {"notes": ["Aligned by the mean electrostatic potential, HSE06's valence-band top lies 0.31 eV below r²SCAN+rVV10's, and its conduction-band bottom 0.17 eV above r²SCAN+rVV10's, whose gap is 2.09 eV with the supercell's settings. These values leave out spin–orbit coupling, which narrows the ground state's gap by 0.10 eV. Unless it is said below, a deep level stays put while those edges move, so its depth changes by that edge's shift.", "The level (+1/−1) takes more than one electron at once, but there the charge 0 lies 0.02 eV higher with its electron self-trapped (and its self-interaction taken out), so near that a negative U isn't shown.", "At a charge of +1, it has 1 Se at 1.50 Å, and one Hg atom has moved 0.9 Å away from it. At a charge of −1, it has 2 Mg at 1.90 Å.", "The following capture's numbers are only for information, and aren't settled, since one of its two states is never stable. At a charge of 0 the defect can capture a hole from the valence-band top, which frees 2.04 eV. The atoms then move, by 7.9 amu^½ Å in mass-weighted distance, and give 0.76 eV to phonons, so the emission peaks at 1.28 eV. Of that relaxation, 0.14 eV is the correction for the cell's size, mostly for the ions' polarisation beyond it. The motion and its forces are only those within the cell. By the forces that set off that motion, the phonons' mean energy is 87 meV, and so the Huang–Rhys factor is 8.7. That makes the band 0.60 eV wide at half its height in the cold, and 0.63 eV at 300 K. The two states' parabolas cross 0.54 eV up, which is the classical barrier to capture without light. Any error in HSE06's gap passes into these energies. This capture is at the level (+1/0), 2.04 eV above the valence-band top and 0.53 eV below the conduction-band bottom. That isn't among the levels above, since the state at a charge of 0 misses being stable by 0.02 eV where it comes nearest. In that state the electron traps itself. 33% of its orbital is on one Hg, with 54% in all on four Se nearby. The Hg's 3 bonds to Se, of 2.59 Å, lengthen by 0.15 Å. The Hg moves 0.59 Å relative to those neighbours.", "With the Fermi level at the valence-band top, the formation energy is 2.06 eV at a charge of 0. By these runs that charge is never stable."]}, "run_times": {"this_property": ["Our DFT code, r²SCAN single point, 2 runs (16 atoms): 12 s (24 k-points) and 42 s (96 k-points) on 4 vCPUs (AMD EPYC).", "Our DFT code, r²SCAN single point with band energies (16 atoms, 24 k-points, bands at 54 k-points): 20 s on 16 vCPUs (AMD EPYC).", "Our DFT code, r²SCAN single point with band energies, 2 runs (16 atoms): 24 s (24 k-points, bands at 9 k-points) and 34 s (54 k-points, bands at 4 k-points) on 4 vCPUs (AMD EPYC).", "Our DFT code, HSE06 single point with band energies (16 atoms, 36 k-points, bands at 1 k-point): 3.1 min on 16 vCPUs (AMD EPYC).", "Our DFT code, r²SCAN DFPT Γ-point phonons, permittivity and Born charges with their ground state (16 atoms, 36 k-points, further k-points of its own for the field's response): 2.1 min on 16 vCPUs (AMD EPYC).", "pydefect, finite-size charge corrections, 15 runs: 2 to 3 s each on 4 vCPUs (AMD EPYC), summing to 37 s.", "Its runs, timed or not, include those on the perfect crystal, and any on an element, but not those behind its hull of competing phases."]}}